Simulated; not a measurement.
{"title": "HF adding across the Hf–O back bond of (*O)₃HfF, on α-cristobalite SiO₂(101) with 4.9 single silanols per nm²", "sort": "addition across a back bond", "process": "chemical etching, by neutral molecules or atoms in a vacuum, with no ions, light or solvent", "equation": "(*O)₃HfF + HF(g) → (*O)₂HfF₂···*OH", "notation": "A star marks an atom that is bound to the rest of the solid, a dot a dangling bond, and (g) one molecule or atom in the gas.", "surface": "α-cristobalite SiO₂(101) with 4.9 single silanols per nm². Hf took the place of the reacting Si atom. On the reacting Hf atom, F took the place of OH.", "molecules": ["HF, hydrogen fluoride"], "series": [{"series": "A molecule breaks one of a surface atom's bonds (the proton's relay: none; the surface: α-cristobalite SiO₂(101) with 4.9 single silanols per nm²; the site: 1; the bond: to *O (a back bond); the atom's end groups: F; the atom's bonds to the solid: 3; the reacting element: Hf)", "what_changes": "the etchant", "here": "HF"}, {"series": "A molecule breaks one of a surface atom's bonds (the etchant: HF; the surface: α-cristobalite SiO₂(101) with 4.9 single silanols per nm²; the site: 1; the bond: to *O (a back bond); the atom's end groups: F; the atom's bonds to the solid: 3; the reacting element: Hf)", "what_changes": "the proton's relay", "here": "none"}, {"series": "A molecule breaks one of a surface atom's bonds (the etchant: HF; the proton's relay: none; the surface: α-cristobalite SiO₂(101) with 4.9 single silanols per nm²; the site: 1; the bond: to *O (a back bond); the atom's end groups: F; the atom's bonds to the solid: 3)", "what_changes": "the reacting element", "here": "Hf"}, {"series": "A molecule breaks one of a surface atom's bonds (the etchant: HF; the proton's relay: none; the surface: α-cristobalite SiO₂(101) with 4.9 single silanols per nm²; the site: 1; the atom's end groups at first: F; the reacting element: Hf; the kind of bond: one to the solid; the earlier steps' gas: HF)", "what_changes": "the number of earlier steps on that atom", "here": "0, (*O)₃HfF, bond to *O (a back bond)"}], "method": {"slab": "The slab was cut from the bulk crystal, with two sheets of tetrahedra. Its lowest layers are held at the bulk's places, and their cut bonds are capped with H. Its top was annealed with the learned potential PET-MAD-S 1.6, and r²SCAN+rVV10 then chose among several forms. For this record DFT relaxed all but the 40 held atoms of the slab's 111 (HfSi₃₁H₁₅O₆₃F), in a periodic cell of 12.86 by 12.86 Å at 99° (1.63 nm²) that is 22.5 Å high. The cell's sides and the held atoms' places were set beforehand, with our DFT code, another plane-wave PAW code.", "dft": "Plane-wave PAW DFT in VASP 6.6.1, with a cutoff of 500 eV, the Γ point alone, Gaussian smearing of 0.01 eV and a dipole correction. Each gas is one molecule in a box, at the same cutoff. The PAW datasets are VASP's F_GW_new, H_GW, Hf_sv_GW, O_GW_new and Si, whose projectors are applied in real space on slabs. Structures were converged on r²SCAN+rVV10's own forces, to 0.03 eV/Å unless a doubt says otherwise, by our optimiser, in which a learned potential only chooses the next point. Each energy is then a single point from a fresh start, with its total moment held at a whole number. Where a closed shell on a slab had orbitals that polarise easily, or a narrow gap, a start with opposed moments was tried too, and a triplet if that won, if the gap was narrow or, in r²SCAN+rVV10, if one atom had filled and empty levels close together. A molecule with a small gap was tried at other total moments. Other methods began from r²SCAN+rVV10's moments, and on a slab kept an open shell's total. The lowest state is given, and that search can miss a lower one. The values in HSE06-D3(BJ), rev-vdW-DF2 and RPBE are such single points on r²SCAN+rVV10's structures, and not those methods' own minima or saddles. RPBE has no dispersion term, so can put a state that dispersion binds, as it does a large adsorbed molecule, far too high. Short launches in RPBE start each run, seed its spins, and print the charges of r²SCAN+rVV10's orbitals, which they then hold still. Their energies and forces, of which VASP can warn, aren't used. HSE06's exact exchange is on VASP's coarser grid (PRECFOCK = Fast), which by an estimate puts about 1% of such cases off by 0.02 to 0.05 eV, or over 10% of a small value.", "search": "Paths were searched with the potential PET-MAD (PET-MAD-S 1.6, learned from r²SCAN without spin), with D3(BJ) added. From 3 choices of reacting atoms it relaxed 170 poses with the bonds half made, tried to climb from 20 of them to saddles, and drove the bonds from 16 other starts, and found 29 paths, repeats included. 8 of the lowest paths were then tried in DFT. The record gives one that runs downhill from the gas if there is one, and otherwise the lowest, preferring those without side reactions. Each saddle has a negative curvature in DFT, and was followed down on both sides. A lower path, or another reaction altogether, may exist. Any barrier between the gas and the path's start wasn't searched for in DFT. Beside those counts, a second search from 30 new starts, with another learned potential, offered DFT two further paths. The path that is given came from it. The lowest product was also sought by a second search, from new starts.", "clusters": "A value “on a cluster” is the slab's in HSE06-D3(BJ), plus the named method's less HSE06-D3(BJ)'s on H6F2HfO3Si, which is cut from each structure around the reacting atoms, with H on its 5 cut bonds. A gas is its own cluster. Those runs are PySCF's, all-electron and scalar-relativistic (X2C), with density fitting and no counterpoise correction. The functionals are in x2c-TZVPPall with added diffuse functions, and the VV10 and rVV10 terms are evaluated on densities that were converged without them. Whatever the cluster leaves out, such as most of a molecule's binding by dispersion, stays the hybrid's. As a test of the cut, the change from r²SCAN+rVV10 to HSE06-D3(BJ) in the barrier differs by 0.01 eV between cluster and slab, or 3% of that value. In six steps of deposition, ωB97M-V's values on a cluster lay a mean 0.07 eV (6%) from its values on the whole slab in our DFT code, mostly binding more, and 0.19 eV (25%) for one adsorption.", "zero_point_terms": "They are harmonic, from the vibrations of 8 atoms at and around the reacting bonds, with all the others held. DFT's are from central differences of 0.03 Å, which soften the turning of an X–H, so that a free H₂'s or HF's reads up to about 200i cm⁻¹. "}, "known_errors": ["Where 17 saddles from the same search were set against experiments, mostly for small molecules on silicon and metals, r²SCAN+rVV10's energy from the gas was off by 0.38 eV on average (70% of their mean size), and too low in 16. On those molecules ωB97M-V (7%) and CCSD(T) (5%) met our marks. The highest step of one atom's removal didn't predict the measured activation energies of eight whole etches of Si and SiO₂, and missed our mark. Three of those, all by halogens or their atoms, had a stage for which no path to a stable product was found, and the other five were off by 0.8 eV on average (about 80%). These checks, and any counts of repeated searches, are from calculations in our DFT code, another code. The quickest 26 of 28 steps that were searched afresh in both codes had the same sort of outcome, though in one a search found only a part of the path. Their r²SCAN+rVV10 barriers and other energies differed by a mean 0.018 eV (under 2%), and by at most 0.05 eV but for two reaction energies (0.13 and 0.28 eV), whose searches probably found different products. The other 2 weren't compared.", "In a random 44 steps with a whole barrier, a harder search from another seed moved that by a mean 0.04 eV (3%), and lowered no highest saddle by over 0.05 eV, but in two it found only a barrier 0.3 or 0.5 eV (5 or 48%) higher. Of eight with a partial or stray path, it lowered one by 1.05 eV (75% of those barriers' mean). Of 11 with no barrier, it gave a saddle in one. ", "Energies are electronic ones, extrapolated to no smearing, with no zero-point, thermal or entropy terms and no spin–orbit coupling. They hold for this slab and coverage, and the slab's size wasn't varied for this case."], "doubts": ["Some of these results are doubtful; see the notes after them."], "reacting_bonds": {"mechanism_searched": "The reacting Hf atom gains F, and its O gains H. The learned potential found no product in which those two stay apart, so they may keep a dative bond (···).", "site_and_mechanism": "directly", "bonds_to_form": ["Hf81–F112", "O85–H113"], "bonds_to_break": ["F112–H113"], "bonds_free_to_break_or_stay": ["Hf81–O85"]}, "outcome": "One saddle was found on the path.", "values": [{"quantity": "barrier", "definition": "The energy of the saddle less that of the adsorbed complex. The path itself starts 0.39 eV above the latter, and no barrier between those two was calculated.", "eV": {"r²SCAN+rVV10": 0.39, "HSE06-D3(BJ)": 0.37, "rev-vdW-DF2": 0.39, "RPBE": 0.32, "ωB97M-V on a cluster": 0.46}, "agreement": "The slab's 3 methods with dispersion span 0.02 eV, or 5% of r²SCAN+rVV10's value.", "zero_point_term_to_add_eV": {"r²SCAN+rVV10": -0.01}}, {"quantity": "saddle's energy from the gas", "definition": "The energy of the saddle less that of the reactants apart. It's negative where the saddle lies below the gas's level.", "eV": {"r²SCAN+rVV10": -0.56, "HSE06-D3(BJ)": -0.38, "rev-vdW-DF2": -0.44, "RPBE": -0.04, "ωB97M-V on a cluster": -0.4}, "agreement": "The slab's 3 methods with dispersion agree on the sign, and span 0.18 eV, or 32% of r²SCAN+rVV10's value. RPBE, without dispersion, has the same sign as r²SCAN+rVV10.", "zero_point_term_to_add_eV": {"r²SCAN+rVV10": 0.03}}, {"quantity": "reverse barrier", "definition": "The energy of the saddle less that of the path's end.", "eV": {"r²SCAN+rVV10": 0.41, "HSE06-D3(BJ)": 0.41, "rev-vdW-DF2": 0.35, "RPBE": 0.36, "ωB97M-V on a cluster": 0.47}, "agreement": "The slab's 3 methods with dispersion span 0.06 eV, or 15% of r²SCAN+rVV10's value.", "zero_point_term_to_add_eV": {"r²SCAN+rVV10": -0.08}}, {"quantity": "adsorption energy", "definition": "The energy of the adsorbed complex less that of the reactants apart. It's negative where the gas binds, before it reacts. Only places near the reacting sites were searched.", "eV": {"r²SCAN+rVV10": -0.95, "HSE06-D3(BJ)": -0.74, "rev-vdW-DF2": -0.83, "RPBE": -0.36, "ωB97M-V on a cluster": -0.86}, "agreement": "The slab's 3 methods with dispersion agree on the sign, and span 0.21 eV, or 22% of r²SCAN+rVV10's value. RPBE, without dispersion, has the same sign as r²SCAN+rVV10.", "zero_point_term_to_add_eV": {"r²SCAN+rVV10": 0.05}}, {"quantity": "reaction energy", "definition": "The energy of the path's end less that of the reactants apart. It's negative where the step releases energy. The product is the minimum in which this path ends, and may not be the lowest.", "eV": {"r²SCAN+rVV10": -0.96, "HSE06-D3(BJ)": -0.78, "rev-vdW-DF2": -0.79, "RPBE": -0.4, "ωB97M-V on a cluster": -0.87}, "agreement": "The slab's 3 methods with dispersion agree on the sign, and span 0.18 eV, or 19% of r²SCAN+rVV10's value. RPBE, without dispersion, has the same sign as r²SCAN+rVV10.", "zero_point_term_to_add_eV": {"r²SCAN+rVV10": 0.11}}, {"quantity": "reaction energy to the lowest product found", "definition": "The same equation's energy, to the lowest product of a separate search over sites and conformers, which a learned potential proposed and DFT relaxed. No path to that product was calculated. This case's series take this value. Its route or site: directly. In it O57 is bonded to H113, Si53 and Hf81; Hf81 is bonded to F111, O78, O85, F112 and O57; F112 is bonded to Hf81; H113 is bonded to O57.", "eV": {"r²SCAN+rVV10": -1.4, "HSE06-D3(BJ)": -1.23, "rev-vdW-DF2": -1.25, "RPBE": -0.91}, "agreement": "The slab's 3 methods with dispersion agree on the sign, and span 0.17 eV, or 12% of r²SCAN+rVV10's value. RPBE, without dispersion, has the same sign as r²SCAN+rVV10."}], "rate_constants": {"about": "log₁₀ of rates in s⁻¹ over one saddle at one site, by harmonic transition-state theory. Each takes its method's energies, and r²SCAN+rVV10's quantum vibrations of the atoms that the zero-point terms cover, with those under 50 cm⁻¹ raised to that. The spread is that of the methods with dispersion. It isn't the whole error, since tunnelling, other paths, anharmonic motion and the other atoms' entropy are left out. None is given where a barrier is too low for the theory, or from a molecule that the method binds by under 3kT. They haven't been checked against measurements, and aren't rates of growth or etching.", "tables": [{"of": "From the gas over the saddle. It's for a free site and an ideal gas at 1 Torr, and holds while adsorbed molecules mostly desorb again. None is given where they would mostly fill the site.", "rates": [{"celsius": 600, "log10_per_second": {"r²SCAN+rVV10": null, "HSE06-D3(BJ)": 4.6, "rev-vdW-DF2": 4.9, "RPBE": 2.6, "ωB97M-V on a cluster": 4.7}}]}, {"of": "From the adsorbed complex over the saddle. The molecule can desorb instead, so this doesn't rank gases by how readily they react.", "rates": [{"celsius": 25, "log10_per_second": {"r²SCAN+rVV10": 6.3, "HSE06-D3(BJ)": 6.7, "rev-vdW-DF2": 6.3, "RPBE": 7.5, "ωB97M-V on a cluster": 5.1}, "spread_in_decades": 1.6}, {"celsius": 250, "log10_per_second": {"r²SCAN+rVV10": 9.2, "HSE06-D3(BJ)": 9.4, "rev-vdW-DF2": 9.2, "RPBE": 9.9, "ωB97M-V on a cluster": 8.5}, "spread_in_decades": 0.9}, {"celsius": 600, "log10_per_second": {"r²SCAN+rVV10": 10.8, "HSE06-D3(BJ)": 10.9, "rev-vdW-DF2": 10.8, "RPBE": 11.2, "ωB97M-V on a cluster": 10.4}, "spread_in_decades": 0.5}]}, {"of": "Backwards from the path's end over the saddle.", "rates": [{"celsius": 25, "log10_per_second": {"r²SCAN+rVV10": 7.1, "HSE06-D3(BJ)": 7.1, "rev-vdW-DF2": 8.0, "RPBE": 7.8, "ωB97M-V on a cluster": 6.1}, "spread_in_decades": 1.9}, {"celsius": 250, "log10_per_second": {"r²SCAN+rVV10": 9.5, "HSE06-D3(BJ)": 9.5, "rev-vdW-DF2": 10.1, "RPBE": 10.0, "ωB97M-V on a cluster": 9.0}, "spread_in_decades": 1.1}, {"celsius": 600, "log10_per_second": {"r²SCAN+rVV10": 10.8, "HSE06-D3(BJ)": 10.8, "rev-vdW-DF2": 11.1, "RPBE": 11.1, "ωB97M-V on a cluster": 10.5}, "spread_in_decades": 0.6}]}]}, "notes": ["In the potential, 5 of the 29 paths that were found reached the product with no saddle."], "states": {"about": "All of these are r²SCAN+rVV10's, unless a key names another method. An atom's number is its place in the cell, and a bonded neighbour is any atom within about 1.3 times the sum of the covalent radii, which at a saddle can be a mere contact. Energies count from the surface before the step, with any arriving gas far away. An imaginary wavenumber is from DFT's curvature along a direction that the optimiser's model gave, so its size is roughly a lower limit. Stiff vibrations are the harmonic ones above 1300 cm⁻¹, of the atoms around the reacting bonds alone. A slab's gap and edges are those of the whole thin slab at its k-points, surface states and underside included, so they aren't the material's own. Where a molecule has no bound empty level, its LUMO is a state of its box. The dipole is the whole cell's, and is positive where its positive end is on top. Bader's charges are from VASP's smooth valence density, in basins that critic2 found, and in tests lay up to 0.23 e from those of our DFT code (about 6% of Si's, and 10% of H's). ", "in_order": [{"state": "the surface before the step", "is": "a minimum", "lengths_Å": {"Hf81–O85": 1.93}, "bonded_neighbours_Å": {"Hf81": "F111 1.91, O85 1.93, O57 1.93, O78 1.94", "O85": "Si61 1.61, Hf81 1.93"}, "bader_charges_e": {"Hf81": 2.63, "O85": -1.44}, "gap_eV": {"r²SCAN+rVV10": 6.64, "HSE06-D3(BJ)": 7.66}, "band_edges_from_the_vacuum_eV": {"r²SCAN+rVV10": {"highest_filled": -8.24, "lowest_empty": -1.61}, "HSE06-D3(BJ)": {"highest_filled": -9.11, "lowest_empty": -1.45}}, "dipole_e_Å": -0.04, "angles_deg": {"Hf81–O85–Si61": 143}}, {"state": "the arriving gas", "is": "a molecule of HF", "lengths_Å": {"F112–H113": 0.92}, "stiff_vibrations_per_cm": [4055], "bonded_neighbours_Å": {"F112": "H113 0.92", "H113": "F112 0.92"}, "bader_charges_e": {"F112": -0.77, "H113": 0.77}, "homo_lumo_gap_eV": {"r²SCAN+rVV10": 9.72, "HSE06-D3(BJ)": 10.73}}, {"state": "the adsorbed complex", "is": "a minimum off the path, the lowest that was found with the gas whole, which may lie at another site", "energy_eV": -0.95, "lengths_Å": {"F112–H113": 1.09, "F112–Hf81": 2.17, "H113–O97": 1.27}, "stiff_vibrations_per_cm": [1310, 1568], "bonded_neighbours_Å": {"Hf81": "F111 1.93, F112 2.17, O85 1.94, O78 1.94, O57 2.03", "O97": "H101 0.99, Si73 1.69", "F112": "H113 1.09, Hf81 2.17", "H113": "F112 1.09"}, "bader_charges_e": {"Hf81": 2.7, "O97": -1.46, "F112": -0.78, "H113": 0.73, "sum over the atoms from the gas": -0.05}, "gap_eV": {"r²SCAN+rVV10": 6.45, "HSE06-D3(BJ)": 7.48}, "dipole_e_Å": -0.05}, {"state": "the path's start", "is": "a minimum", "energy_eV": -0.56, "lengths_Å": {"Hf81–F112": 2.31, "O85–H113": 1.6, "F112–H113": 0.98, "Hf81–O85": 2.02}}, {"state": "the saddle", "is": "a saddle", "energy_eV": -0.56, "lengths_Å": {"Hf81–F112": 2.23, "O85–H113": 1.38, "F112–H113": 1.04, "Hf81–O85": 2.06}, "angles_deg": {"H113–F112–Hf81": 78, "O85–Hf81–F112": 64, "F112–H113–O85": 139, "Hf81–O85–H113": 79}, "stiff_vibrations_per_cm": [2195], "bonded_neighbours_Å": {"Hf81": "O57 1.92, O78 1.93, O85 2.06, F111 1.94, F112 2.23", "O85": "Si61 1.62, Hf81 2.06", "F112": "H113 1.04, Hf81 2.23", "H113": "F112 1.04"}, "bader_charges_e": {"Hf81": 2.67, "O85": -1.47, "F112": -0.76, "H113": 0.73, "sum over the atoms from the gas": -0.04}, "gap_eV": {"r²SCAN+rVV10": 6.63, "HSE06-D3(BJ)": 7.7}, "dipole_e_Å": -0.13}, {"state": "the path's end", "is": "a minimum", "energy_eV": -0.96, "lengths_Å": {"Hf81–F112": 1.96, "O85–H113": 0.98, "F112–H113": 1.86, "Hf81–O85": 2.26}, "stiff_vibrations_per_cm": [3577], "bonded_neighbours_Å": {"Hf81": "F111 1.93, F112 1.96, O57 1.94, O78 1.95, O85 2.26", "O85": "H113 0.98, Si61 1.66, Hf81 2.26", "F112": "Hf81 1.96", "H113": "O85 0.98"}, "bader_charges_e": {"Hf81": 2.68, "O85": -1.47, "F112": -0.73, "H113": 0.7, "sum over the atoms from the gas": -0.03}, "gap_eV": {"r²SCAN+rVV10": 6.59, "HSE06-D3(BJ)": 7.67}, "dipole_e_Å": -0.22}]}, "structures": {"about": "Positions in Å of the reacting groups and the atoms that hold them, with the vacuum along +z. The minima and saddles are r²SCAN+rVV10's. The slab is periodic in its plane, so two bonded atoms may be printed a cell apart.", "the path's start": "O57 5.12 10.87 11.70; Si61 7.45 14.14 11.85; O78 3.49 13.19 12.45; Hf81 4.94 12.13 13.14; O85 6.47 13.44 12.94; F111 3.95 11.36 14.61; F112 6.60 11.91 14.73; H113 7.01 12.62 14.20", "the saddle": "O57 5.12 10.87 11.70; Si61 7.46 14.14 11.84; O78 3.48 13.18 12.46; Hf81 4.92 12.10 13.16; O85 6.46 13.45 12.91; F111 3.89 11.23 14.55; F112 6.40 12.22 14.82; H113 6.79 12.91 14.14", "the path's end": "O57 5.20 10.89 11.75; Si61 7.51 14.15 11.79; O78 3.49 13.19 12.51; Hf81 4.80 11.98 13.30; O85 6.47 13.44 12.87; F111 3.60 10.88 14.33; F112 5.84 12.32 14.93; H113 6.80 13.42 13.79"}, "notes_on_the_results": {"doubts": ["Another proposed path, which might be lower, came to nothing in DFT. The path has a hump, at which no saddle was found."]}, "run_times": ["search for the lowest product with the learned potential PET-MAD and D3(BJ), 2 runs (113 atoms): 410 to 612 s each on 16 vCPUs (AMD EPYC).", "search for the step's paths with the learned potential PET-MAD and D3(BJ) (113 atoms): 2,786 s on 16 vCPUs (AMD EPYC).", "starts for a second search with the learned potential PET-MAD and D3(BJ) (113 atoms): 278 s on 8 vCPUs (AMD EPYC).", "searches for saddles and their ends with a learned potential, and not DFT (113 atoms): 51 s on one shared H100.", "single points on a second search's paths with the learned potential PET-MAD and D3(BJ) (113 atoms): 151 s on 4 vCPUs (AMD EPYC).", "first guesses at the step's saddles with the learned potential PET-MAD and D3(BJ) (113 atoms): 223 s on 16 vCPUs (Intel Xeon).", "relaxations with a learned potential, and not DFT (113 atoms): 28 s on one shared H100.", "checks of the proposed structures with the learned potential PET-MAD and D3(BJ) (113 atoms): 23 s on 8 vCPUs (Intel Xeon).", "single points of a molecule or a capped cluster in HSE06-D3(BJ), ωB97M-V, r²SCAN+rVV10, in a triple-zeta basis, in PySCF, 5 runs (2 to 13 atoms): 10 to 151 s each on 8 vCPUs (AMD EPYC)."]}